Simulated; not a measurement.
{"formula": "Th2S3", "space_group": "Pnma", "property": "relaxed structure and ground state", "method": {"name": "PBE", "program": "dft", "in_general": "The crystal is relaxed with density functional theory in a plane-wave PAW code, using PBE, a GGA functional, with spin. DFT starts from a learned potential's guess (PET-MAD or PET-OMat) where that lies near the starting structure, and from the starting structure too where the guess goes far. A few collinear magnetic orders are tried wherever a moment survives, and the relaxation keeps the starting symmetry unless such an order lowers it. All this is at 0 K, for perfectly ordered crystals, without zero-point energy, spin–orbit coupling, a Hubbard U or long-range dispersion forces."}, "notes": ["Thorium has no stable isotope, so this crystal is radioactive."], "values": {"volume_Å3_per_atom": 23.33, "density_g_per_cm3": 7.98, "formation_energy_eV_per_atom": -1.971, "band_gap_eV": 0.0, "magnetic_order": "none"}, "structure": {"cell": {"a": 10.876, "b": 3.933, "c": 10.906}, "sites": [["Th", "4c", 0.0152, 0.25, 0.1837], ["Th", "4c", 0.1953, 0.25, 0.513], ["S", "4c", 0.1251, 0.25, 0.9443], ["S", "4c", 0.278, 0.25, 0.203], ["S", "4c", 0.4478, 0.25, 0.8759]], "relaxed_in": "PBE", "starting_structure": "a calculated one from the Materials Project", "before_relaxation": {"space_group": "Pnma", "cell": {"a": 10.877, "b": 3.933, "c": 10.972}, "sites": [["Th", "4c", 0.0184, 0.25, 0.1841], ["Th", "4c", 0.1953, 0.25, 0.5145], ["S", "4c", 0.1241, 0.25, 0.9446], ["S", "4c", 0.2811, 0.25, 0.2023], ["S", "4c", 0.4469, 0.25, 0.8764]]}}, "notes_on_the_results": {"notes": ["Relaxed Th₂S₃: space group Pnma, 20 atoms in the primitive cell, 23.33 Å³ per atom, 7.98 g/cm³", "Neighbours: Th1 has 7 S at 2.85 to 2.90 Å and 2 Th at 3.93 Å. Th2 has 8 S (7 at 2.87 to 2.95 and 1 at 3.50 Å). S1 has 5 Th (2 at 2.85 and 3 at 2.87 Å). S2 has 5 Th (1 at 2.86, 3 at 2.87 and 1 at 3.50 Å). S3 has 5 Th (2 at 2.90, 2 at 2.92 and 1 at 2.95 Å).", "Formation energy: −1.971 eV per atom, from fcc Th (space group Fm-3m) and orthorhombic S₈ (space group Fddd).", "Magnetism: no moments. No lower state came from starting with parallel or opposed spins.", "Band gap (PBE): none, so it is a metal. The density of states at the Fermi level, averaged over about 0.1 eV, is 0.65 per eV per atom."]}, "run_times": {"this_calculation": ["PBE single point, 2 runs (20 atoms): 26 s (84 k-points, light settings) and 52 s (24 k-points, spin-polarised) on 4 vCPUs (Intel Xeon).", "PBE single point, 10 runs (20 atoms): from 11 s to 37 s (both of those: 84 k-points, spin-polarised, light settings) on 16 vCPUs, summing to 3.2 min.", "PBE relaxation (20 atoms, 90 k-points, 6 steps): 46 s on 16 vCPUs (Intel Xeon).", "PBE single point with band energies (20 atoms, 90 k-points, bands at 120 k-points): 25 s on 16 vCPUs (AMD EPYC).", "Together these used 75 vCPU-minutes."]}}